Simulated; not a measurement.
{"formula": "Y2VO4(PO4)", "space_group": "I-4m2", "property": "piezoelectric response", "method": {"name": "r²SCAN, from the Berry phases and stresses of strained cells, the Born charges and the vibrations at Γ, at 0 K", "program": "dft", "known_error": "In our tests of r²SCAN on three crystals like wurtzite, d₃₃ was 2 to 20% from the measured one, and a soft crystal's coefficients, or those whose electrons' and atoms' parts largely cancel, can be much further off."}, "notes": ["The coefficients are the independent ones of one domain, in Voigt's notation, with x along a and y in the plane of a and b. e is for a held strain, and d for a free crystal. Both change sign in the inverted crystal.", "The remaining notes are on the crystal's structure and ground state.", "In our tests on thirteen oxides of pentavalent V, the gap in r²SCAN was from 13% narrower than the measured one to 30% wider, and more often wider."], "structure": {"cell": {"a": 7.03, "c": 6.154}, "sites": [["Y", "2a", 0, 0, 0], ["Y", "2c", 0, 0.5, 0.25], ["V", "2b", 0, 0, 0.5], ["P", "2d", 0, 0.5, 0.75], ["O", "8i", 0.1846, 0, 0.6786], ["O", "8i", 0.3275, 0, 0.0938]], "relaxed_in": "r²SCAN", "starting_structure": "a calculated one, made by putting other elements into a structure from the Materials Project or the Crystallography Open Database and relaxing it with the learned potential PET-OMat"}, "values": {"largest_longitudinal_e_C_per_m2": 0.17, "largest_longitudinal_d_pC_per_N": 1.7, "largest_shear_d_pC_per_N": 4.7, "size_of_hydrostatic_d_pC_per_N": 0.0, "largest_longitudinal_g_mV_m_per_N": 18.7, "largest_thickness_coupling_k2_percent": 0.1, "largest_shear_thickness_coupling_k2_percent": 1.6, "largest_clamped_film_e31f_C_per_m2": 0.36, "largest_harvesting_figure_GPa": 1.5, "e_C_per_m2": {"e15": -0.27, "e31": 0.09}, "d_pC_per_N": {"d15": -4.7, "d31": 0.4}, "elastic_constants_GPa": {"C11": 257, "C12": 41.0, "C13": 92.2, "C33": 352, "C44": 56.3, "C66": 17.3}}, "ground_state": {"method": "r²SCAN", "program": "dft", "energy_above_hull_meV_per_atom": 6, "magnetic_order": "none"}, "notes_on_the_results": {"notes": ["The longitudinal e is largest in size along (x, y, z) = (0.82, 0.00, 0.58), at −0.17 C/m². Of that, −0.12 comes from the electrons with the atoms held, and −0.05 from the atoms' shifts, to which the vibration at 986 cm⁻¹ (58% O and 41% P, by kinetic energy) gives −0.23.", "A plate's most nearly longitudinal thickness vibration has a coupling k² of up to 0.1%, with the plate's normal along (x, y, z) = (0.82, 0.00, 0.58). Along it, the static permittivity with the cell held is 10.0, and the stiffness against stretching is 244 GPa. A shear thickness vibration's k² is up to 1.6%, with the normal along a. Its motion is along (x, y, z) = (0.00, 0.00, 1.00), with an e of 0.27 C/m² in size and a stiffness at zero field of 56.3 GPa. The static permittivity along that normal is 8.9.", "In a film that its substrate holds in the plane, the transverse coefficient e₃₁,f, which is the charge on its faces for a stretch in the plane, is up to 0.36 C/m² in size, with the film's normal along (x, y, z) = (0.89, 0.00, 0.46). With that normal, e₃₁,f is +0.36 C/m² for a stretch along (x, y, z) = (−0.46, 0.00, 0.89), against +0.03 for one across that. Of the +0.36, +0.18 comes from the electrons with the atoms held, and +0.18 from the atoms' shifts, to which the vibration at 986 cm⁻¹ (58% O and 41% P, by kinetic energy) gives +0.40. The harvesting figure e₃₁,f²/ε is up to 1.5 GPa, with the normal along (x, y, z) = (0.90, 0.00, 0.44), where the film's relative permittivity is 9.6.", "In size, the largest longitudinal d is 1.7 pC/N, along (x, y, z) = (0.82, 0.00, 0.58). The largest voltage coefficient g of a plate with electrodes on its faces, which is d over the free crystal's permittivity, both along its normal, is 18.7 mV m/N, along (x, y, z) = (0.84, 0.00, 0.54). The largest shear coefficient of any cut is 4.7 pC/N in size, with the field along a, and the shear in a plane that contains the field. The crystal isn't polar, so an equal pressure on all sides gives no polarisation."]}, "run_times": {"this_property": ["r²SCAN DFPT Γ-point phonons, permittivity and Born charges with their ground state (12 atoms, 4×4×4 k-mesh, further k-points of its own for the field's response): 20 s on 16 vCPUs (AMD EPYC).", "r²SCAN single point with Berry-phase polarisation, 5 runs (12 atoms, 5×5×5 k-mesh): 11 to 17 s each on 4 vCPUs (AMD EPYC), summing to 71 s.", "Together these used 10 vCPU-minutes."]}}